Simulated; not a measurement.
{"formula": "ZrIrPdAl", "space_group": "F-43m", "property": "Mössbauer parameters", "of": {"nucleus": "193Ir"}, "method": {"name": "r²SCAN", "program": "dft", "known_error": "In our tests its isomer shifts missed 7 measured ones by 0.12 mm/s on average, of a range of 2.5, but none was in an alloy."}, "notes": ["The parameters are for atoms at rest. They are calculated with harder PAW data than usual. Velocities are for the γ ray of 73 keV.", "The isomer shift is against Ir metal, from the density at the nucleus by a straight line that is fitted to the measured shifts of 7 sites. So few sites make the known error itself unsure, and five of them are complex ions, which we calculated in salts of our own choice.", "The values leave out spin–orbit coupling."], "values": {"sites": {"Ir": {"isomer_shift_mm_per_s": 1.22, "quadrupole_splitting_mm_per_s": 0}}}, "structure": {"cell": {"a": 6.375}, "sites": [["Zr", "4a", 0, 0, 0], ["Ir", "4c", 0.25, 0.25, 0.25], ["Pd", "4d", 0.75, 0.75, 0.75], ["Al", "4b", 0.5, 0.5, 0.5]], "relaxed_in": "r²SCAN", "starting_structure": "a calculated one from the Alexandria database"}, "ground_state": {"method": "r²SCAN", "program": "dft", "energy_above_hull_meV_per_atom": 63, "magnetic_order": "none"}, "notes_on_the_results": {"notes": ["By Löwdin's projections, Ir's d orbitals hold 8.08 electrons. These counts move charge from anions to cations, so they compare only between sites with like neighbours, and to about 0.03 electron."]}, "run_times": {"this_property": ["r²SCAN single point with electric field gradients, 2 runs (4 atoms, 800 eV cutoff): 38 s (18×18×18 k-mesh) and 61 s (25×25×25 k-mesh) on 4 vCPUs (AMD EPYC).", "r²SCAN single point (4 atoms, 15×15×15 k-mesh): 13 s on 4 vCPUs (AMD EPYC).", "Together these used 7.5 vCPU-minutes."]}}